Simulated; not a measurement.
{"material": "amorphous SiO₂/largely crystalline HfO₂ with an oxide layer of 75% Be and 25% Ta", "family": "dipole layers between amorphous silica and largely crystalline hafnia", "design": {"dopant": "Be", "codopant": "Ta", "share": 25}, "added_cations_1e14_per_cm2": {"Be": 5.44, "Ta": 1.81}, "method": "Learned potentials made this structure. NEP89 quenched the two films, and PET-MAD relaxed them, and then, with every mass set to 25 u, melted the middle of the stack at 5000 K, held it at 3200 K for 4.5 ps, cooled it to 1400 K in 9 ps and then to 100 K, and relaxed it. r²SCAN at 500 eV (PAW, Γ point, dipole correction) then relaxed it for up to 12 steps, towards 0.12 eV/Å. Atoms tagged 0 stayed where the potentials put them, and those tagged 2 moved as one body. The undoped stacks' and crystalline oxides' values were calculated beforehand in the DFT code, with the same PAW files. A threshold shift is the vacuum step of a blank, which is the same stack with a layer of HfO₂, less this stack's.", "check_against_measurements": "This method missed its check: for six elements, differences between mean shifts were 0.32 V off, where 0.25 was allowed and predicting no change gives 0.44. That supports a large change's direction, and not its size. The other quantities are unchecked. No measured shift was compared for Be.", "limits": "There is no silicon channel, gate metal or fixed charge, and the layer was put at the interface by hand. The potentials have no explicit long-range electrostatics. PET-MAD's energies favour large dipoles more than r²SCAN's do, so it probably exaggerates differences between layers. The slab's free faces can set its gap. The melt's height is fixed by an assumed volume for each oxide, which the added thickness mostly repeats.", "note": "This is one small glass. Its step scatters from glass to glass by 0.6 to 1.2 V, depending on the layer, so only the mean of many is a prediction. A state's shares are as the DFT code divides it among the atoms, and another division would give other shares.", "zero_of_the_shifts": "The blank only adds HfO₂ to HfO₂, which should shift nothing, yet its vacuum step lies 0.26 ± 0.05 V from that of the stack with no layer, for an unknown cause. So the zero of these shifts is unsure by about that much, and those from the blank were mostly more negative than the measured ones.", "threshold_shift_of_all_cells_V": {"mean": 0.172, "standard_error": 0.075, "cells": 128, "mean_from_the_stack_with_no_layer": 0.437}, "r2SCAN": {"vacuum_step_hafnia_less_silica_eV": -0.893, "slab_gap_eV": 4.223, "highest_filled_state_shares": {"O": 0.95, "Si": 0.0, "Hf": 0.05, "Be": 0.0, "Ta": 0.0}, "lowest_empty_state_shares": {"O": 0.38, "Si": 0.0, "Hf": 0.27, "Be": 0.01, "Ta": 0.34}, "threshold_shift_V": -0.161, "largest_force_left_eV_per_angstrom": 0.11, "dopants": {"Be": {"effective_coordination_number": 3.22, "oxygen_bond_angstrom": 1.587, "share_of_its_oxygens_on_Si": 0.29, "share_of_its_oxygens_on_Hf": 0.65}, "Ta": {"effective_coordination_number": 4.74, "oxygen_bond_angstrom": 1.925, "share_of_its_oxygens_on_Si": 0.09, "share_of_its_oxygens_on_Hf": 0.73}}, "Si_O_Si_bridges": 44, "oxygens_on_one_Si": 8, "O_O_bonds": 0}, "structure_from_the_learned_potentials": {"cell_angstrom": [10.5, 10.5, 28.0], "elements": "O Si O O O Si Si Si Si O O Si O O Si O O Si O O O Si O O O O O Si Si Si O O O O O Si O Si O Si O O O Si Si O O O Si Si O O Si O Si O O O O O O Si O O Si O O O O O O Si Hf O O Hf O Hf O Hf O O Hf O Hf O O O O O Hf Hf Hf O O Hf O O O Hf O Hf O Hf O O O O Hf Hf Hf Hf O Hf O O O Hf O O O O O Hf O Hf O O O O Hf O O O O Hf O O O O O Hf O O Be O Be Be Be O Ta O O O O Be O O Ta O O O Be", "tags": "0001011010000111101011011110001101000101110000011001111010000110010101112222112111222211111122212211222211112211122221122121221111122111212222111111111111111111111", "positions_angstrom": [[9.705, 2.914, 5.206], [5.353, 4.503, 6.616], [2.316, 9.972, 5.73], [6.291, 3.528, 10.436], [0.91, 6.389, 7.546], [9.32, 6.408, 13.878], [4.903, 0.238, 12.725], [0.956, 6.766, 5.947], [10.381, 6.532, 11.081], [6.154, 0.969, 7.812], [7.594, 1.298, 5.644], [10.492, 2.656, 8.356], [0.578, 3.699, 7.26], [7.476, 8.579, 10.266], [5.008, 2.632, 10.846], [1.167, 6.914, 10.112], [1.816, 9.916, 10.258], [9.18, 1.547, 5.982], [5.412, 9.964, 9.838], [6.654, 5.392, 6.237], [1.38, 3.216, 11.46], [2.116, 10.043, 11.863], [1.204, 1.643, 8.734], [1.4, 0.818, 12.518], [7.847, 6.11, 13.397], [5.351, 1.672, 12.074], [10.072, 5.257, 14.7], [7.882, 5.614, 7.242], [3.874, 9.891, 6.267], [2.011, 6.292, 8.732], [10.146, 7.201, 12.596], [6.459, 6.198, 9.926], [5.508, 2.968, 6.099], [2.429, 5.464, 12.344], [10.183, 0.298, 5.633], [0.75, 9.684, 6.196], [4.953, 0.424, 5.564], [7.712, 7.179, 9.543], [9.308, 1.839, 7.581], [2.516, 4.426, 11.101], [9.924, 0.279, 9.927], [3.888, 3.665, 11.3], [0.666, 5.363, 5.124], [6.073, 1.426, 6.246], [3.725, 6.947, 6.429], [9.153, 5.271, 6.398], [5.13, 4.514, 8.237], [2.363, 4.882, 9.54], [10.259, 3.486, 11.129], [10.303, 4.247, 5.939], [4.221, 5.457, 5.972], [9.953, 3.514, 9.57], [0.845, 0.098, 9.175], [7.565, 0.658, 10.772], [6.333, 4.69, 9.333], [3.804, 10.355, 7.831], [9.475, 2.233, 11.743], [2.442, 7.147, 5.493], [4.506, 8.368, 6.192], [0.769, 9.697, 7.829], [0.193, 8.203, 5.73], [6.655, 9.819, 10.847], [6.138, 9.71, 12.394], [7.91, 7.113, 7.893], [4.909, 0.551, 8.781], [1.573, 8.866, 12.835], [7.689, 4.542, 8.464], [4.382, 1.84, 9.579], [3.37, 6.848, 8.025], [3.702, 10.084, 11.904], [9.132, 6.737, 10.117], [9.1, 0.709, 11.248], [0.951, 6.617, 22.438], [0.943, 2.615, 20.87], [0.951, 5.14, 21.054], [4.449, 1.363, 22.45], [0.716, 1.063, 18.206], [4.445, 7.92, 18.732], [2.701, 5.466, 22.87], [9.904, 10.258, 17.363], [2.853, 1.28, 19.339], [10.437, 0.166, 15.295], [6.198, 4.026, 21.344], [6.201, 0.214, 22.876], [0.947, 1.36, 22.45], [7.947, 10.393, 21.056], [6.142, 8.991, 19.203], [2.884, 4.007, 19.07], [8.062, 6.223, 16.614], [4.416, 0.584, 14.201], [4.674, 2.21, 15.311], [4.337, 2.638, 18.73], [7.949, 6.616, 22.44], [4.446, 7.864, 20.862], [0.949, 10.395, 21.048], [2.793, 5.104, 17.223], [2.698, 2.656, 22.824], [7.944, 2.616, 20.864], [6.404, 3.358, 15.003], [10.401, 9.303, 13.77], [6.202, 7.906, 22.818], [7.948, 1.364, 22.448], [4.45, 10.391, 21.061], [2.699, 4.024, 21.348], [1.163, 9.132, 17.143], [5.596, 5.939, 14.897], [8.119, 9.075, 16.862], [1.066, 4.368, 16.593], [6.199, 9.278, 21.346], [9.698, 9.28, 21.334], [6.459, 10.154, 17.586], [2.614, 0.023, 17.761], [4.466, 9.464, 17.334], [4.45, 6.611, 22.445], [2.693, 7.909, 22.815], [9.691, 2.66, 22.826], [7.945, 7.866, 20.855], [0.922, 7.836, 18.75], [2.658, 6.767, 18.311], [9.7, 5.471, 22.868], [4.448, 5.14, 21.055], [9.658, 2.948, 15.964], [9.699, 7.911, 22.805], [6.231, 5.231, 16.582], [4.446, 2.612, 20.865], [2.698, 9.277, 21.34], [6.037, 1.282, 18.714], [0.764, 2.739, 14.146], [9.434, 3.792, 19.046], [4.532, 3.894, 16.917], [9.608, 4.777, 17.253], [9.7, 0.216, 22.866], [6.199, 5.464, 22.868], [6.098, 3.79, 19.249], [10.147, 4.992, 11.625], [7.698, 2.621, 18.855], [2.694, 0.214, 22.869], [5.243, 6.405, 17.792], [7.948, 5.143, 21.053], [0.951, 7.865, 20.851], [6.196, 2.657, 22.819], [9.697, 4.028, 21.349], [7.643, 3.755, 17.15], [9.323, 10.104, 12.401], [6.354, 6.055, 13.51], [3.624, 1.566, 16.916], [1.348, 1.706, 19.498], [10.166, 1.763, 14.785], [1.333, 2.257, 12.856], [5.135, 5.951, 12.587], [7.786, 2.242, 15.657], [6.298, 0.992, 15.969], [10.364, 6.385, 18.084], [9.904, 9.218, 19.119], [8.324, 1.134, 17.503], [8.449, 7.687, 16.219], [3.012, 5.997, 15.383], [2.703, 9.102, 19.258], [3.794, 5.393, 13.769], [3.792, 3.57, 14.11], [8.622, 1.581, 14.208], [9.353, 7.811, 14.853], [0.35, 3.912, 15.099]]}, "structure_after_r2SCAN": {"cell_angstrom": [10.5, 10.5, 28.0], "elements": "O Si O O O Si Si Si Si O O Si O O Si O O Si O O O Si O O O O O Si Si Si O O O O O Si O Si O Si O O O Si Si O O O Si Si O O Si O Si O O O O O O Si O O Si O O O O O O Si Hf O O Hf O Hf O Hf O O Hf O Hf O O O O O Hf Hf Hf O O Hf O O O Hf O Hf O Hf O O O O Hf Hf Hf Hf O Hf O O O Hf O O O O O Hf O Hf O O O O Hf O O O O Hf O O O O O Hf O O Be O Be Be Be O Ta O O O O Be O O Ta O O O Be", "tags": "0001011010000111101011011110001101000101110000011001111010000110010101112222112111222211111122212211222211112211122221122121221111122111212222111111111111111111111", "positions_angstrom": [[9.705, 2.914, 5.206], [5.353, 4.503, 6.616], [2.316, 9.972, 5.73], [6.349, 3.525, 10.412], [0.91, 6.389, 7.546], [9.449, 6.555, 13.844], [4.979, 0.309, 12.73], [0.956, 6.766, 5.947], [10.423, 6.534, 11.055], [6.154, 0.969, 7.812], [7.594, 1.298, 5.644], [10.492, 2.656, 8.356], [0.578, 3.699, 7.26], [7.522, 8.576, 10.276], [5.063, 2.653, 10.833], [1.196, 6.938, 10.083], [1.893, 9.945, 10.223], [9.18, 1.547, 5.982], [5.457, 9.962, 9.818], [6.654, 5.392, 6.237], [1.461, 3.217, 11.393], [2.2, 10.078, 11.821], [1.204, 1.643, 8.734], [1.404, 0.812, 12.5], [7.965, 6.309, 13.365], [5.446, 1.742, 12.086], [10.176, 5.379, 14.679], [7.882, 5.614, 7.242], [3.874, 9.891, 6.267], [2.011, 6.292, 8.732], [10.273, 7.251, 12.532], [6.47, 6.206, 9.915], [5.508, 2.968, 6.099], [2.512, 5.531, 12.264], [10.183, 0.298, 5.633], [0.75, 9.684, 6.196], [4.953, 0.424, 5.564], [7.735, 7.175, 9.545], [9.308, 1.839, 7.581], [2.578, 4.454, 11.067], [9.954, 0.227, 9.925], [3.968, 3.727, 11.254], [0.666, 5.363, 5.124], [6.073, 1.426, 6.246], [3.725, 6.947, 6.429], [9.153, 5.271, 6.398], [5.13, 4.514, 8.237], [2.366, 4.877, 9.508], [10.329, 3.497, 11.099], [10.303, 4.247, 5.939], [4.221, 5.457, 5.972], [9.979, 3.554, 9.551], [0.871, 0.095, 9.167], [7.606, 0.66, 10.764], [6.338, 4.701, 9.327], [3.804, 10.355, 7.831], [9.558, 2.228, 11.677], [2.442, 7.147, 5.493], [4.506, 8.368, 6.192], [0.769, 9.697, 7.829], [0.193, 8.203, 5.73], [6.693, 9.821, 10.836], [6.178, 9.742, 12.39], [7.91, 7.113, 7.893], [4.909, 0.551, 8.781], [1.724, 8.884, 12.797], [7.689, 4.542, 8.464], [4.398, 1.831, 9.604], [3.37, 6.848, 8.025], [3.774, 10.231, 11.862], [9.149, 6.694, 10.113], [9.143, 0.7, 11.239], [1.204, 6.845, 22.28], [1.196, 2.843, 20.712], [1.204, 5.368, 20.896], [4.702, 1.591, 22.292], [0.94, 1.292, 18.092], [4.675, 8.146, 18.584], [2.954, 5.694, 22.712], [10.134, 10.49, 17.262], [3.095, 1.498, 19.198], [10.667, 0.352, 15.206], [6.452, 4.254, 21.186], [6.454, 0.443, 22.718], [1.201, 1.588, 22.292], [8.2, 10.621, 20.898], [6.38, 9.211, 19.05], [3.116, 4.221, 18.924], [8.246, 6.441, 16.516], [4.494, 0.69, 14.196], [4.884, 2.401, 15.168], [4.583, 2.852, 18.582], [8.203, 6.844, 22.282], [4.699, 8.092, 20.704], [1.202, 10.623, 20.89], [3.007, 5.314, 17.095], [2.951, 2.885, 22.666], [8.198, 2.844, 20.706], [6.621, 3.529, 14.823], [10.587, 9.455, 13.739], [6.455, 8.134, 22.66], [8.202, 1.592, 22.29], [4.703, 10.619, 20.903], [2.952, 4.252, 21.19], [1.395, 9.358, 17.002], [5.722, 6.067, 14.793], [8.346, 9.294, 16.744], [1.303, 4.532, 16.455], [6.452, 9.506, 21.188], [9.952, 9.509, 21.176], [6.684, 10.376, 17.448], [2.848, 0.247, 17.619], [4.702, 9.677, 17.186], [4.703, 6.839, 22.287], [2.946, 8.137, 22.657], [9.945, 2.888, 22.668], [8.198, 8.094, 20.697], [1.168, 8.05, 18.592], [2.893, 6.975, 18.186], [9.954, 5.699, 22.71], [4.702, 5.368, 20.897], [9.894, 3.073, 15.885], [9.953, 8.139, 22.647], [6.444, 5.43, 16.474], [4.699, 2.84, 20.707], [2.951, 9.505, 21.182], [6.261, 1.52, 18.557], [0.971, 2.875, 14.05], [9.663, 4.034, 18.883], [4.753, 4.098, 16.775], [9.83, 5.0, 17.076], [9.954, 0.444, 22.708], [6.453, 5.692, 22.71], [6.347, 4.03, 19.08], [10.229, 4.994, 11.621], [7.938, 2.861, 18.703], [2.948, 0.442, 22.711], [5.438, 6.621, 17.636], [8.202, 5.371, 20.895], [1.205, 8.093, 20.693], [6.449, 2.885, 22.661], [9.951, 4.256, 21.191], [7.867, 3.952, 16.973], [9.366, 10.113, 12.406], [6.466, 6.259, 13.424], [3.857, 1.787, 16.787], [1.603, 1.953, 19.351], [10.38, 1.92, 14.733], [1.449, 2.284, 12.778], [5.24, 6.23, 12.49], [7.992, 2.43, 15.518], [6.507, 1.181, 15.807], [10.621, 6.624, 17.849], [10.148, 9.434, 18.983], [8.53, 1.338, 17.38], [8.66, 7.893, 16.153], [3.15, 6.233, 15.253], [2.944, 9.325, 19.1], [3.926, 5.597, 13.668], [3.973, 3.772, 14.01], [8.856, 1.738, 14.103], [9.564, 7.961, 14.796], [0.554, 4.032, 15.025]]}, "run_times": ["melt and quench of 2 cells with the learned potential PET-MAD, 64 runs (163 atoms): 3,108 to 7,064 s each on 4 vCPUs (AMD EPYC).", "r²SCAN relaxation, 128 runs (163 atoms): 104 to 1,560 s each on 16 vCPUs (AMD EPYC, Intel Xeon).", "HSE06 single point, 4 runs (163 atoms): 369 to 661 s each on 16 vCPUs (AMD EPYC, Intel Xeon)."]}